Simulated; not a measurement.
{"formula": "SrNi3(CO3)4", "space_group": "R32", "property": "infrared spectrum", "method": {"name": "r²SCAN+U (U = 2.4 eV on Ni), from the harmonic vibrations at Γ and the Born charges, with those charges from Berry phases, and with the electronic permittivity in HSE06", "program": "dft", "known_error": "In our tests of r²SCAN on 200 measured infrared and Raman lines of 41 crystals, half of the frequencies were within 1.6% and nine in ten within 7%, soft ones worst, but no intensity was compared with a measurement; none of those tests was on a magnet."}, "notes": ["In our tests HSE06's electronic permittivity was 5% below the measured one in MnO, and 7 to 25% below PBEsol+U's in four oxides.", "By symmetry, the optical modes are 7A1, seen in Raman spectra alone; 12A2, seen in infrared spectra alone; and 19E, seen in both Raman and infrared spectra.", "Only a few kinds of bond are examined in naming a mode's motion, so it may also stretch others.", "The magnetic order has less symmetry than the atoms, and the modes are averaged over its domains, so any splitting that it causes is left out.", "The lines are at their harmonic, transverse frequencies. Stability away from Γ wasn't calculated. Intensities are areas, averaged over directions and for a mole of the formula as it's written. A relative one has the largest as 100, and is null where symmetry forbids the line. Brackets give the direction of the field that is absorbed. Only the main shares of the kinetic energy are given.", "The remaining notes are on the crystal's structure and ground state.", "In our tests on oxides of divalent Mn or Ni, the gap in r²SCAN with a U was mostly too narrow, by up to 1.8 eV.", "r²SCAN+U can choose the wrong magnetic order, or give one to a crystal that really has none."], "caution": "Some of these results are doubtful; see the notes after them.", "values": {"infrared_active_lines": 31, "strongest_line_cm-1": 1390, "its_intensity_km_per_mol": 7652, "total_intensity_km_per_mol": 15846, "highest_polar_longitudinal_frequency_cm-1": 1619, "lines": [{"frequency_cm-1": 27, "symmetry": "A2 (∥ c)", "relative_intensity": 0, "raman_active": false, "kinetic_energy": "O 47%, Sr 40%"}, {"frequency_cm-1": 85, "symmetry": "E (⊥ c)", "relative_intensity": 0, "raman_active": true, "kinetic_energy": "Sr 51%, O 32%, Ni 15%"}, {"frequency_cm-1": 141, "symmetry": "E (⊥ c)", "relative_intensity": 0, "raman_active": true, "kinetic_energy": "Ni 48%, O 43%"}, {"frequency_cm-1": 147, "symmetry": "A1", "relative_intensity": null, "raman_active": true, "kinetic_energy": "Ni 51%, O 39%"}, {"frequency_cm-1": 155, "symmetry": "A2 (∥ c)", "relative_intensity": 0, "raman_active": false, "kinetic_energy": "O 72%, Ni 19%"}, {"frequency_cm-1": 161, "symmetry": "E (⊥ c)", "relative_intensity": 0, "raman_active": true, "kinetic_energy": "O 67%, Ni 21%"}, {"frequency_cm-1": 164, "symmetry": "A2 (∥ c)", "relative_intensity": 2, "raman_active": false, "kinetic_energy": "O 52%, Ni 43%"}, {"frequency_cm-1": 183, "symmetry": "A2 (∥ c)", "relative_intensity": 0, "raman_active": false, "kinetic_energy": "O 65%, Ni 19%"}, {"frequency_cm-1": 201, "symmetry": "E (⊥ c)", "relative_intensity": 0, "raman_active": true, "kinetic_energy": "Ni 60%, O 25%"}, {"frequency_cm-1": 212, "symmetry": "E (⊥ c)", "relative_intensity": 4, "raman_active": true, "kinetic_energy": "O 69%, Ni 27%"}, {"frequency_cm-1": 215, "symmetry": "A2 (∥ c)", "relative_intensity": 0, "raman_active": false, "kinetic_energy": "O 48%, Ni 38%"}, {"frequency_cm-1": 231, "symmetry": "E (⊥ c)", "relative_intensity": 2, "raman_active": true, "kinetic_energy": "O 67%, Ni 29%"}, {"frequency_cm-1": 251, "symmetry": "A1", "relative_intensity": null, "raman_active": true, "kinetic_energy": "O 59%, Ni 39%"}, {"frequency_cm-1": 271, "symmetry": "E (⊥ c)", "relative_intensity": 4, "raman_active": true, "kinetic_energy": "O 79%", "motion": "shifts CO₃ groups"}, {"frequency_cm-1": 303, "symmetry": "A2 (∥ c)", "relative_intensity": 0, "raman_active": false, "kinetic_energy": "O 71%, Sr 15%", "motion": "shifts CO₃ groups"}, {"frequency_cm-1": 312, "symmetry": "E (⊥ c)", "relative_intensity": 0, "raman_active": true, "kinetic_energy": "O 78%", "motion": "stretches Ni–O"}, {"frequency_cm-1": 326, "symmetry": "A2 (∥ c)", "relative_intensity": 0, "raman_active": false, "kinetic_energy": "O 76%", "motion": "stretches Ni–O"}, {"frequency_cm-1": 338, "symmetry": "E (⊥ c)", "relative_intensity": 10, "raman_active": true, "kinetic_energy": "O 78%, Ni 17%", "motion": "turns CO₃ groups"}, {"frequency_cm-1": 350, "symmetry": "A2 (∥ c)", "relative_intensity": 4, "raman_active": false, "kinetic_energy": "O 66%, Ni 22%", "motion": "stretches Ni–O"}, {"frequency_cm-1": 362, "symmetry": "E (⊥ c)", "relative_intensity": 0, "raman_active": true, "kinetic_energy": "O 73%", "motion": "stretches Ni–O"}, {"frequency_cm-1": 373, "symmetry": "E (⊥ c)", "relative_intensity": 3, "raman_active": true, "kinetic_energy": "O 71%, Ni 20%", "motion": "stretches Ni–O"}, {"frequency_cm-1": 400, "symmetry": "A1", "relative_intensity": null, "raman_active": true, "kinetic_energy": "O 82%", "motion": "turns CO₃ groups"}, {"frequency_cm-1": 694, "symmetry": "E (⊥ c)", "relative_intensity": 0, "raman_active": true, "kinetic_energy": "O 93%", "motion": "bends CO₃ groups"}, {"frequency_cm-1": 712, "symmetry": "E (⊥ c)", "relative_intensity": 0, "raman_active": true, "kinetic_energy": "O 92%", "motion": "bends CO₃ groups"}, {"frequency_cm-1": 714, "symmetry": "A1", "relative_intensity": null, "raman_active": true, "kinetic_energy": "O 94%", "motion": "bends CO₃ groups"}, {"frequency_cm-1": 730, "symmetry": "A2 (∥ c)", "relative_intensity": 0, "raman_active": false, "kinetic_energy": "O 91%", "motion": "bends CO₃ groups"}, {"frequency_cm-1": 744, "symmetry": "E (⊥ c)", "relative_intensity": 0, "raman_active": true, "kinetic_energy": "O 90%", "motion": "bends CO₃ groups"}, {"frequency_cm-1": 836, "symmetry": "A2 (∥ c)", "relative_intensity": 3, "raman_active": false, "kinetic_energy": "C 77%, O 23%", "motion": "bends CO₃ groups"}, {"frequency_cm-1": 853, "symmetry": "E (⊥ c)", "relative_intensity": 0, "raman_active": true, "kinetic_energy": "C 75%, O 24%", "motion": "bends CO₃ groups"}, {"frequency_cm-1": 864, "symmetry": "A2 (∥ c)", "relative_intensity": 0, "raman_active": false, "kinetic_energy": "C 76%, O 24%", "motion": "bends CO₃ groups"}, {"frequency_cm-1": 1091, "symmetry": "A1", "relative_intensity": null, "raman_active": true, "kinetic_energy": "O 100%", "motion": "stretches C–O symmetrically"}, {"frequency_cm-1": 1109, "symmetry": "E (⊥ c)", "relative_intensity": 2, "raman_active": true, "kinetic_energy": "O 98%", "motion": "stretches C–O symmetrically"}, {"frequency_cm-1": 1121, "symmetry": "A1", "relative_intensity": null, "raman_active": true, "kinetic_energy": "O 99%", "motion": "stretches C–O symmetrically"}, {"frequency_cm-1": 1390, "symmetry": "E (⊥ c)", "relative_intensity": 100, "raman_active": true, "kinetic_energy": "C 72%, O 28%", "motion": "stretches C–O antisymmetrically"}, {"frequency_cm-1": 1405, "symmetry": "E (⊥ c)", "relative_intensity": 12, "raman_active": true, "kinetic_energy": "C 73%, O 27%", "motion": "stretches C–O antisymmetrically"}, {"frequency_cm-1": 1416, "symmetry": "A1", "relative_intensity": null, "raman_active": true, "kinetic_energy": "C 73%, O 27%", "motion": "stretches C–O antisymmetrically"}, {"frequency_cm-1": 1504, "symmetry": "A2 (∥ c)", "relative_intensity": 2, "raman_active": false, "kinetic_energy": "C 72%, O 28%", "motion": "stretches C–O antisymmetrically"}, {"frequency_cm-1": 1525, "symmetry": "E (⊥ c)", "relative_intensity": 53, "raman_active": true, "kinetic_energy": "C 73%, O 27%", "motion": "stretches C–O antisymmetrically"}]}, "structure": {"cell": {"a": 9.537, "c": 7.835}, "sites": [["Sr", "3a", 0, 0, 0], ["Ni", "9d", 0.5462, 0, 0], ["C", "3b", 0, 0, 0.5], ["C", "9e", 0.4515, 0, 0.5], ["O", "9e", 0.588, 0, 0.5], ["O", "9e", 0.8648, 0, 0.5], ["O", "18f", 0.0123, 0.2118, 0.1899]], "relaxed_in": "r²SCAN+U (U = 2.4 eV on Ni)", "starting_structure": "a calculated one from the Alexandria database"}, "ground_state": {"method": "r²SCAN+U", "program": "dft", "energy_above_hull_meV_per_atom": 37, "magnetic_order": "ferrimagnetic", "kind_of_order_is_decided_in_this_method": false}, "notes_on_the_results": {"notes": ["The Born charges, as means over directions and each element's atoms, are 2.50 for Sr, 2.33 for Ni, 2.41 for C and −1.59 for O. A line's dipole needn't follow from the mean Born charges, since their principal values run from 0.26 to 3.58 for C and from −2.91 to −0.73 for O.", "The polar mode at 27 cm⁻¹ is so soft that a small error in the forces would move it far.", "The remaining notes are on the crystal's structure and ground state.", "The magnetic order is undecided, since the lowest states are too close to rank with confidence.", "The gap depends on the order: in r²SCAN+U and on the same k-points, another state, with opposed spins and no net moment, has a gap that is 0.06 eV wider."]}, "run_times": {"this_property": ["r²SCAN+U finite-difference Γ-point phonons with their ground state (20 atoms, 54 k-points, spin-polarised): 6.2 min on 16 vCPUs (AMD EPYC).", "r²SCAN+U single point with Berry-phase polarisation (20 atoms, 4×4×4 k-mesh, spin-polarised): 49 s on 4 vCPUs (Intel Xeon).", "r²SCAN+U single point with Berry-phase polarisation, 60 runs (20 atoms, 4×4×4 k-mesh, spin-polarised): 14 to 36 s each on 16 vCPUs (Intel Xeon), summing to 23 min.", "HSE06 single point (20 atoms, 3×3×3 k-mesh, spin-polarised): 64 s on 16 vCPUs (Intel Xeon).", "HSE06 DFPT permittivity and Born charges with their ground state (20 atoms, 3×3×3 k-mesh, further k-points of its own for the field's response, spin-polarised): 5.7 min on 32 vCPUs (Intel Xeon).", "Together these used 11 vCPU-hours."]}}